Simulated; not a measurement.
{"formula": "MgFe3Cr8O16", "space_group": "P-4m2", "property": "lattice thermal conductivity", "of": {"temperature_K": 600}, "method": {"name": "the phonons' Boltzmann equation with three-phonon, four-phonon and isotope scattering but none by spins, and wave-like tunnelling between branches, on forces from r²SCAN+U", "program": "The DFT code, phono3py 4.13 and FourPhonon 1.3, with our own scripts for the force constants", "known_error": "In our test of r²SCAN near 300 K on 44 crystals that are bonded in three dimensions, it lay typically 13% above single crystals' measured values and 50% above polycrystals', and one in ten was off by a factor of 2. None of those was a metal or a magnet, or held hydrogen."}, "notes": ["The crystal is taken as perfectly ordered, and any mixing of its elements on one kind of site, as in a solid solution, would usually lower the conductivity, and greatly if their masses differ widely.", "The conductivity is a mean over directions, for the perfect lattice as it is at 0 K, whether or not that survives to this temperature.", "The force constants were fitted to the forces in 50 randomly displaced supercells, with Born charges found by perturbation theory with PBEsol+U, on the crystal as relaxed in that, with a U of 2.8 eV on Cr and 3.5 eV on Fe.", "The strongest bonds set the cubic forces' share, which says little of a loosely held atom.", "The carriers' medians are weighted by the heat that each mode carries, and that of the free path needn't be the product of the other two. These medians follow whichever modes still carry the heat, so more scattering can raise them.", "Branches are counted from the lowest at each wavevector.", "The phonons' mesh has 245 wavevectors, and a listed mode's share of the heat is that of all its equivalent wavevectors together. The modes nearest Γ also stand for the longer waves that the mesh misses, so their shares, and those of the lowest frequencies, depend on the mesh.", "Tunnelling between branches is in the conductivity, and is left out of the shares of the heat and of the medians.", "But for a few atoms, the crystal's cell is nearly 2 copies of a smaller one.", "The smaller cell's bands and phonon branches are folded into this one's zone, so a gap may be direct, or a state or mode lie at Γ, only by that folding.", "An element's sites are numbered in the order in which the structure lists them.", "The heat capacity and the diffusivity too are the vibrations' alone.", "Wavevectors q are in the reciprocal axes of the conventional cell.", "The remaining notes are on the crystal's structure and ground state.", "In our tests on oxides, the gap in r²SCAN with a U missed measured ones by 0.5 eV on average, and was about as often too wide as too narrow.", "r²SCAN+U can choose the wrong magnetic order, or give one to a crystal that really has none."], "caution": "The crystal's structure or ground state is in some doubt; see the notes after the results.", "values": {"conductivity_W_per_m_K": 8.4, "conductivity_by_axis_W_per_m_K": {"a": 8.5, "b": 8.5, "c": 8.2}, "isotopically_pure_conductivity_W_per_m_K": 8.4, "conductivity_in_100_nm_grains_W_per_m_K": 5.0, "conductivity_by_axis_within_one_100_nm_grain_W_per_m_K": {"a": 5.0, "b": 5.0, "c": 4.9}, "frequency_below_which_heat_is_carried_in_100_nm_grains_cm-1": {"50%": 88, "90%": 264}, "percent_of_heat_by_the_lowest_three_branches_in_100_nm_grains": 68, "lattice_thermal_diffusivity_mm2_per_s": 2.3, "isochoric_heat_capacity_MJ_per_m3_K": 3.61, "heat_carriers": {"median_free_path_nm": 67, "median_speed_km_per_s": 3.9, "median_lifetime_ps": 16, "percent_of_heat_capacity_that_carries_half_the_heat": 0.33}, "frequency_below_which_heat_is_carried_cm-1": {"50%": 65, "90%": 212}, "percent_of_heat_by_frequency_cm-1": {"0 to 50": 30, "50 to 100": 48, "100 to 150": 8, "150 to 200": 2, "200 to 250": 5, "250 to 300": 2, "over 300": 4}, "percent_of_heat_by_branch": {"1": 23, "2": 36, "3": 21, "4": 2, "5": 1, "6": 1, "7 to 84": 15}, "modes_that_carry_the_most_heat": [{"branch": 2, "at": "q = (1/7, 0, 0)", "equivalent_wavevectors": 4, "frequency_cm-1": 36, "speed_km_per_s": 4.4, "lifetime_ps": 78, "percent_of_heat": 8.5}, {"branch": 3, "at": "q = (1/7, 0, 0)", "equivalent_wavevectors": 4, "frequency_cm-1": 62, "speed_km_per_s": 7.5, "lifetime_ps": 22, "percent_of_heat": 6.9}, {"branch": 3, "at": "q = (1/7, 0, 1/5)", "equivalent_wavevectors": 8, "frequency_cm-1": 89, "speed_km_per_s": 7.4, "lifetime_ps": 9.4, "percent_of_heat": 4.8}, {"branch": 2, "at": "q = (1/7, 0, 1/5)", "equivalent_wavevectors": 8, "frequency_cm-1": 40, "speed_km_per_s": 3.6, "lifetime_ps": 36, "percent_of_heat": 4.4}, {"branch": 1, "at": "q = (1/7, 1/7, 0)", "equivalent_wavevectors": 4, "frequency_cm-1": 49, "speed_km_per_s": 4.2, "lifetime_ps": 46, "percent_of_heat": 4.0}, {"branch": 2, "at": "q = (1/7, 1/7, 1/5)", "equivalent_wavevectors": 8, "frequency_cm-1": 59, "speed_km_per_s": 4.0, "lifetime_ps": 27, "percent_of_heat": 3.8}, {"branch": 2, "at": "q = (0, 0, 1/5)", "equivalent_wavevectors": 2, "frequency_cm-1": 32, "speed_km_per_s": 4.0, "lifetime_ps": 78, "percent_of_heat": 3.4}, {"branch": 1, "at": "q = (0, 0, 1/5)", "equivalent_wavevectors": 2, "frequency_cm-1": 32, "speed_km_per_s": 4.0, "lifetime_ps": 78, "percent_of_heat": 3.4}], "heat_capacity_weighted_anharmonic_linewidth_percent_of_frequency": 1.8, "cubic_forces_at_classical_thermal_displacements_percent_of_harmonic": 21, "four_phonon_percent_of_heat_carrying_phonons_scattering": 12, "tunnelling_percent_of_conductivity": 9}, "structure": {"cell": {"a": 5.89, "c": 8.49}, "sites": [["Mg", "1a", 0, 0, 0], ["Fe", "1c", 0.5, 0.5, 0.5], ["Fe", "2g", 0, 0.5, 0.2517], ["Cr", "4j", 0.2498, 0, 0.3735], ["Cr", "4k", 0.249, 0.5, 0.8758], ["O", "4j", 0.227, 0, 0.6088], ["O", "4j", 0.2697, 0, 0.1375], ["O", "4k", 0.227, 0.5, 0.6409], ["O", "4k", 0.2722, 0.5, 0.1101]], "relaxed_in": "r²SCAN+U (U = 2.5 eV on Fe and 1 eV on Cr)", "starting_structure": "a calculated one from the Materials Project"}, "ground_state": {"method": "r²SCAN+U", "program": "dft", "energy_above_hull_meV_per_atom": 0, "magnetic_order": "ferrimagnetic", "kind_of_order_is_decided_in_this_method": false}, "notes_on_the_results": {"notes": ["The forces are those of the ferrimagnetic state that was calculated, at 0 K. Its spins or orbitals then have less symmetry than the crystal, so the fit averages the force constants over their domains, and misses the harmonic forces by 3.8%. Heat that the spins carry is left out, and so is their scattering of phonons. That scattering would lower the lattice's part, above all where the spins are disordered. In our test at 300 K, MnF₂, MnO and MnTe, and NiO and Fe₂O₃ with a U, came out at 0.7 to 1.4 times their measured conductivities, but Cr₂O₃ at 3.4 times.", "The conductivity would be 13% higher without four-phonon scattering, and unchanged in the relaxation-time approximation.", "Our own correction for the longest sound waves, which phono3py's mesh samples poorly, gives 19% of the conductivity.", "The grains' walls are taken to scatter every phonon. The conductivity in grains includes 0.75 W/(m K) of tunnelling, which was calculated again with the walls' scattering added to the modes' widths. The values by axis within one grain include tunnelling.", "Tunnelling isn't calculated again for the mean values without four-phonon scattering and with one isotope of each element, but is held at 0.74 W/(m K).", "By the fitted force constants, the lowest optical mode at Γ is 108 cm⁻¹, moving the atoms mostly perpendicular to c, with 54% of its kinetic energy on Fe (47% on Fe2), 28% on Cr (17% on Cr1 and 11% on Cr2) and 18% on O; and the lowest mode of the waves that double the cell, at Z, is 74 cm⁻¹, moving the atoms mostly perpendicular to c, with 41% of its kinetic energy on Cr (30% on Cr1 and 11% on Cr2), 35% on Fe (19% on Fe1 and 16% on Fe2) and 24% on O. A mode can be low because its atoms are heavy, so these shares needn't show which atom is held most loosely.", "A separate calculation of its harmonic spectrum, by frozen waves, found no imaginary mode at its own wavevectors.", "The remaining notes are on the crystal's structure and ground state.", "The magnetic order is undecided, since the states that were compared may fill their orbitals differently.", "In its magnetic order, a distortion strains the crystal by up to 0.3% and shifts atoms by up to 0.02 Å, which is averaged out in the structure that is given."]}, "run_times": {"this_property": ["Drawing of randomly displaced supercells: 4 s on 4 vCPUs (AMD EPYC).", "r²SCAN+U single point, 36 runs (spin-polarised): from 39 s (84 atoms, 4 k-points) to 10 min (140 atoms, 6 k-points) on 16 vCPUs, summing to 83 min.", "r²SCAN+U single point, 13 runs (spin-polarised): from 93 s to 9.2 min (both of those: 84 atoms, 4 k-points) on 4 vCPUs, summing to 52 min.", "r²SCAN+U single point, 5 runs (spin-polarised): from 5 s (112 atoms, 4 k-points) to 9 s (140 atoms, 6 k-points) on one H100 GPU, summing to 32 s.", "PBEsol+U single point (28 atoms, 32 k-points, spin-polarised): 66 s on 4 vCPUs (Intel Xeon Platinum 8375C).", "PBEsol+U single point (28 atoms, 32 k-points, spin-polarised): 14 s on 16 vCPUs (AMD EPYC).", "PBEsol+U single point (28 atoms, 150 k-points, spin-polarised): 5 s on one H100 GPU.", "PBEsol+U search for the lowest filling of the orbitals (28 atoms, 8 k-points, spin-polarised, light settings): 1.7 min on 4 vCPUs (AMD EPYC 9R45).", "PBEsol+U relaxation (28 atoms, 32 k-points, spin-polarised, 5 steps): 41 s on 4 vCPUs (AMD EPYC 9R45).", "PBEsol+U single point with band energies (28 atoms, 150 k-points, bands at 78 k-points, spin-polarised): 44 s on 16 vCPUs (AMD EPYC).", "PBEsol+U single point with band energies (28 atoms, 150 k-points, bands at 21 k-points, spin-polarised): 2.0 min on 4 vCPUs (Intel Xeon 6975P-C).", "PBEsol+U single point with band energies (28 atoms, 150 k-points, bands at 10 k-points, spin-polarised): 5 s on one H100 GPU.", "PBEsol+U DFPT permittivity and Born charges with their ground state (28 atoms, 72 k-points, 288-point k-mesh for the field's response in a reduced basis, spin-polarised): 8.5 min on 32 vCPUs (AMD EPYC).", "phono3py and FourPhonon, phonon Boltzmann transport with three-phonon scattering and randomly sampled four-phonon processes, after a fit of force constants to given forces (28 atoms, 245 three-phonon q-points): 5.1 min on 16 vCPUs (AMD EPYC).", "Together these used 32 vCPU-hours and 42 s of an H100."]}}